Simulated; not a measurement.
{"formula": "Li4Al3Ge3O12Br", "space_group": "P-43n", "property": "spin–orbit splittings at the band edges", "method": {"name": "r²SCAN with spin–orbit coupling", "program": "dft", "known_error": "In our tests on 11 semiconductors with no atom heavier than tellurium, r²SCAN's split-off energies were typically 5% under the measured ones (in Carrier and Wei, arXiv:cond-mat/0403409), while its gaps are usually too narrow, and its spin splittings have had only one test against measurement (Sakano et al., arXiv:1205.3005)."}, "notes": ["The bands, and so the gap, were made self-consistent with spin–orbit coupling, with no atom moved.", "The remaining notes are on the crystal's structure and ground state.", "The gap in r²SCAN is typically 20 to 30% too narrow, by our tests."], "structure": {"cell": {"a": 8.645}, "sites": [["Li", "8e", 0.1791, 0.1791, 0.1791], ["Al", "6c", 0.25, 0.5, 0], ["Ge", "6d", 0.25, 0, 0.5], ["O", "24i", 0.0971, 0.3621, 0.6384], ["Br", "2a", 0, 0, 0]], "relaxed_in": "r²SCAN", "starting_structure": "a calculated one from the Materials Project"}, "values": {"r²SCAN_gap_without_the_coupling_eV": 4.48, "r²SCAN_gap_with_the_coupling_eV": 4.36, "valence_top_at": "Γ", "conduction_bottom_at": "Γ", "valence_spin_splitting_meV": 0, "conduction_spin_splitting_meV": 0, "conduction_spin_splitting_coefficient_α_eV_Å": "under 0.05"}, "ground_state": {"method": "r²SCAN", "program": "dft", "energy_above_hull_meV_per_atom": 2, "magnetic_order": "none"}, "notes_on_the_results": {"notes": ["Without the coupling, neither edge is a threefold level that lies clear of the other bands, so no split-off energy is given.", "Spins at the valence edge: the band's two branches lie within 1 meV of each other. At Γ the level is fourfold, or nearly, so no one linear coefficient describes it.", "Spins at the conduction edge: the band's two branches lie within 1 meV of each other. Near Γ they have no splitting that is linear in k, or one with a coefficient under 0.05 eV Å."]}, "run_times": {"this_property": ["r²SCAN+SOC single point with band energies (46 atoms, 3×3×3 k-mesh, with a search for the band edges over many further k-points): 2.2 min on 16 vCPUs (AMD EPYC)."]}}